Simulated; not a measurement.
{"formula": "KNO3", "space_group": "Pnma", "property": "lattice thermal conductivity", "of": {"temperature_K": 600}, "method": {"name": "the phonons' Boltzmann equation with three-phonon, four-phonon and isotope scattering, and wave-like tunnelling between branches, on forces from r²SCAN", "program": "The DFT code, phono3py 4.13 and FourPhonon 1.3, with our own scripts for the force constants", "known_error": "In our tests near 300 K, some in PBEsol, crystals that were too anharmonic for this method or had imaginary modes came out at 0.3 to 4 times the measured value."}, "notes": ["The crystal is taken as perfectly ordered, and any mixing of its elements on one kind of site, as in a solid solution, would usually lower the conductivity, and greatly if their masses differ widely.", "An element's sites are numbered in the order in which the structure lists them.", "Wavevectors q are in the reciprocal axes of the conventional cell.", "The remaining notes are on the crystal's structure and ground state.", "The gap in r²SCAN is typically 20 to 30% too narrow, by our tests."], "caution": "Some of these results are doubtful; see the notes after them.", "values": {"conductivity_W_per_m_K": null}, "structure": {"cell": {"a": 7.464, "b": 5.573, "c": 6.733}, "sites": [["K", "4c", 0.0149, 0.25, 0.1887], ["N", "4c", 0.153, 0.25, 0.6308], ["O", "4c", 0.0548, 0.25, 0.7807], ["O", "8d", 0.2011, 0.0554, 0.5531]], "relaxed_in": "r²SCAN", "starting_structure": "a calculated one from the Materials Project"}, "ground_state": {"method": "r²SCAN", "program": "dft", "energy_above_hull_meV_per_atom": 0, "magnetic_order": "none"}, "notes_on_the_results": {"notes": ["The conductivity isn't settled, since the calculation gives its phonons a mean width of 61.9% of their frequencies, counting none as over 100%, which is too wide for the method, whose limit is 8%. That width may be the method's error, since the crystal has stiff bonds, with phonons up to 1481 cm⁻¹, and where such bonds swing, as in a molecular ion, this method can overstate four-phonon scattering. Without four-phonon scattering, whose calculated rates are unsure once they are so high, the mean width would be 6.3%. The fitted force constants give no imaginary phonon.", "The solution itself came to 1.01 W/(m K), as a mean over directions. That and the figures below may be far off, and count as no values. In our tests, crystals that were too anharmonic mostly came out at 0.4 to 0.9 times their measured conductivities, but CuI at 4 times. The force constants were fitted to the forces in 70 randomly displaced supercells, with Born charges found by perturbation theory with r²SCAN.", "By direction, the solution came to 0.61 W/(m K) along a, 1.41 along b and 0.99 along c.", "The heat capacity is 2.49 MJ/(m³ K). In displacements as large as classical thermal motion's, the cubic forces are 20% of the harmonic ones. The strongest bonds set that figure, which says little of a loosely held atom. Over all the modes, most of which carry little heat, the phonons' widths are on average 61.9% of their frequencies, and would be 6.3% without four-phonon scattering. Four-phonon collisions make 43% of the scattering of those that carry the heat.", "Half of the heat is carried by phonons below 39 cm⁻¹, and nine tenths below 83, in a spectrum that reaches 1481 and whose widest gap runs from 204 to 719. Half is carried by free paths of over 1.6 nm, in modes that hold 0.54% of the heat capacity. Half is carried by phonons that are faster than 2.2 km/s, and half by those that live longer than 0.62 ps. These medians follow whichever modes still carry the heat, so more scattering can raise them. Those figures are of the mean over directions. In the worst one, half of the heat is carried by modes that hold 0.29% of the heat capacity, and the carriers' velocities have a median component that way of 1.7 km/s, and their lifetimes a median of 0.73 ps. In the best, those are 0.34%, 1.9 km/s and 0.60 ps.", "By frequency, in steps of 20 cm⁻¹ from zero, the shares of the heat are 10, 42, 24, 13, 4, 1 and 1%, with 4% above 140. By branch, counted from the lowest at each wavevector, the first 6 carry 25, 29, 29, 4, 2 and 1%, and the other 54 together 10%.", "These are the 8 modes with the largest shares of the heat on this mesh of 441 wavevectors, each with its number of equivalent wavevectors, its frequency, speed and lifetime, and their joint share: branch 3 at q = (0, 1/9, 0), ×2, 31 cm⁻¹, 4.6 km/s, 1.8 ps, 4.1%; branch 3 at q = (1/7, 0, 0), ×2, 24 cm⁻¹, 3.6 km/s, 2.4 ps, 3.1%; branch 3 at q = (1/7, 1/9, 0), ×4, 38 cm⁻¹, 4.1 km/s, 1.0 ps, 3.1%; branch 3 at q = (0, 0, 1/7), ×2, 30 cm⁻¹, 4.1 km/s, 1.5 ps, 2.9%; branch 3 at q = (1/7, 1/9, 1/7), ×8, 45 cm⁻¹, 3.6 km/s, 0.63 ps, 2.8%; branch 2 at q = (0, 1/9, 0), ×2, 16 cm⁻¹, 2.3 km/s, 4.8 ps, 2.6%; branch 3 at q = (0, 1/9, 1/7), ×4, 40 cm⁻¹, 3.9 km/s, 0.93 ps, 2.6%; branch 3 at q = (1/7, 0, 1/7), ×4, 37 cm⁻¹, 3.8 km/s, 0.81 ps, 2.2%. The modes nearest Γ also stand for the longer waves that the mesh misses, so their shares, and those of the lowest frequencies, depend on the mesh. The four-phonon rates are sampled at random, so the lifetime and share of a mode that is scattered mostly that way can be far off.", "It would be 38% higher without four-phonon scattering, the same with one isotope of each element, and the same by relaxation times, which treat every collision as resisting the flow. Tunnelling between modes gives 89% of it, or 0.89 W/(m K), which is left out of the shares of the heat above. In grains of 100 nm, whose walls scatter every phonon, it is 1.00 W/(m K), or 99% as much. That includes 0.89 W/(m K) of tunnelling, which was calculated again with the walls' scattering added to the modes' widths. Of the heat in those grains, tunnelling aside, half is carried below 39 cm⁻¹ and nine tenths below 83, and the lowest three branches carry 83%. With tunnelling, the conductivity within such a grain is 0.61 W/(m K) along a, 1.41 along b and 0.99 along c. Tunnelling isn't calculated again for the mean values without four-phonon scattering and with one isotope of each element, but is held at 0.89 W/(m K).", "By the fitted force constants, the lowest optical mode at Γ is 67 cm⁻¹, moving the atoms mostly along b, with 59% of its kinetic energy on O (52% on O2), 25% on K and 16% on N; and the lowest mode of the waves that double the cell, at q = (0, 0, 1/2), is 45 cm⁻¹, moving the atoms mostly along b, with 49% of its kinetic energy on O (36% on O2 and 12% on O1), 37% on K and 14% on N. A mode can be low because its atoms are heavy, so these shares needn't show which atom is held most loosely.", "At 600 K its phonons are strongly damped. Heat then also shifts their frequencies, which is left out, and can change the value by a third or more. The widths and the four-phonon share may be too high, and the conductivity too low, since the crystal has stiff bonds, with phonons up to 1481 cm⁻¹, and where such bonds swing, as in a molecular ion, this method can overstate four-phonon scattering.", "A separate calculation of its harmonic spectrum, by frozen waves, found no imaginary mode at its own wavevectors."]}, "run_times": {"this_property": ["Drawing of randomly displaced supercells: 2 s on 4 vCPUs (Intel Xeon).", "r²SCAN single point, 70 runs: from 4 s (80 atoms, 4 k-points) to 37 s (100 atoms, 6 k-points) on 16 vCPUs, summing to 18 min.", "r²SCAN single point, 4 runs (60 atoms, 4 k-points): 19 to 25 s each on 4 vCPUs (Intel Xeon), summing to 87 s.", "r²SCAN DFPT permittivity and Born charges with their ground state (20 atoms, 36 k-points, further k-points of its own for the field's response): 11 s on 16 vCPUs (AMD EPYC).", "phono3py and FourPhonon, phonon Boltzmann transport with three-phonon scattering and randomly sampled four-phonon processes, after a fit of force constants to given forces (20 atoms, 441 three-phonon q-points): 5.3 min on 16 vCPUs (AMD EPYC).", "Together these used 6.3 vCPU-hours."]}}